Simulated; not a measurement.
{"formula": "GaN", "space_group": "P6_3mc", "property": "an insulator's gap by GW with its levels iterated, and r²SCAN's screening held", "method": {"name": "evGW₀, starting from the crystal as relaxed in r²SCAN", "program": "VASP 6.6.1; our DFT code", "as_run": ["evGW₀, by VASP on top of our DFT code's G₀W₀, on the structure that r²SCAN relaxed in our DFT code, without spin–orbit coupling or phonons. The levels in G are iterated, while the orbitals and the screening stay r²SCAN's."], "by_quantity": ["band gap, least direct gap: evGW₀"], "in_general": "The quasiparticle levels are put back into the Green's function until they reproduce themselves, while the orbitals and the screening stay r²SCAN's. That suits s and p semiconductors, and fails where r²SCAN's bands are poor. Spin–orbit coupling and phonons are left out. On nine simple solids it missed measured gaps, with phonons' effect removed, by 0.1 eV on average and 0.4 at worst. Our DFT code calculates the first step and VASP the further cycles. Our own scripts extrapolate the first step in plane waves and k-points, add the cycles' change, and interpolate onto denser bands."}, "notes": ["evGW₀, by VASP on top of our DFT code's G₀W₀, on the structure that r²SCAN relaxed in our DFT code, without spin–orbit coupling or phonons. The levels in G are iterated, while the orbitals and the screening stay r²SCAN's."], "structure": {"cell": {"a": 3.183, "c": 5.183}, "sites": [["Ga", "2b", "1/3", "2/3", 0], ["N", "2b", "1/3", "2/3", 0.3769]], "relaxed_in": "r²SCAN", "starting_structure": "a calculated one from the Materials Project"}, "values": {"band_gap_by_evGW₀_in_eV": 3.64, "least_direct_gap_by_evGW₀_in_eV": 3.64}, "notes_on_the_results": {"notes": ["Band gap by evGW₀: 3.64 eV, direct, at Γ.", "Between the two edge states r²SCAN gives a gap of 2.35 eV, one step of GW from it gives 3.50 and evGW₀ gives 3.64.", "One step keeps only the share Z of the correction, 0.79 at the top and 0.82 at the bottom, and iterating the levels restores part of the rest.", "Convergence: the first step is our DFT code's, extrapolated in its k-mesh and basis, with a remainder that is fitted to higher cutoffs in small cells. What the cycles add to it is VASP's, on 75 k-points with the screening cut off at 100 eV. The numerical error is about ±0.08 eV, its largest part from the first step's extrapolations."], "on_the_method": {"caveats": ["The numerical error is about ±0.08 eV, its largest part from the first step's extrapolations."], "uncertainty_of_the_calculation": {"band gap": "0.08 eV"}}}, "run_times": {"this_calculation": ["Our DFT code, G₀W₀@r²SCAN quasiparticle energies with their ground state, 6 runs (4 atoms): from 13 s (18 k-points, 121 bands, 100 eV screening cutoff) to 13 min (18 k-points, 852 bands, 400 eV screening cutoff) on 4 vCPUs (Intel Xeon), summing to 20 min.", "Our DFT code, r²SCAN single point with band energies (4 atoms, 245 k-points, bands at 25 k-points): 7 s on 4 vCPUs (Intel Xeon)."]}}